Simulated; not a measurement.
{"step": "Rh(CH2CHCHCH2)(Cp)* → Rh(CH2CHCHCH2)* + (Cp)*", "covered_by": "H*, 20 in the cell, or 12.7 a nm²", "abbreviations": {"Cp": "cyclopentadienyl, C5H5"}, "face": "Rh(111)", "about": "Part of a network of reactions for the thermal atomic layer deposition of Rh on itself. The slab was cut from the crystal at rev-vdW-DF2's lattice (a = 3.811 Å), and is 6.6 Å thick, with its lowest 50% of atoms held. In rev-vdW-DF2's tests of this slab with Cl, CO and an adatom, a finer k-mesh than the energies' moved an energy of adsorption by up to 0.01 eV (0.6%), a wider cell (where the site was the same) by 0.04 eV (2.1%), and more held layers by 0.06 eV (3.0%), where the percentages are of those energies' mean size. The clean slab has no moment in rev-vdW-DF2, but r²SCAN+rVV10 has a magnetic state that is 3 meV an atom lower, which isn't used.", "method": "Plane-wave PAW DFT in our DFT code. rev-vdW-DF2 made the structures and vibrations, from starts that learned potentials proposed, and r²SCAN+rVV10, optB88-vdW and RPBE are single points on those structures. optB88-vdW is close kin to rev-vdW-DF2, so their agreement shows little. RPBE has no dispersion, so it binds large fragments too weakly, to the slab and to each other. A star marks what is adsorbed. Energies are electronic, with no zero-point energy unless they say so. PET-MAD ran with D3 dispersion. The slab is Rh100, with its lowest 50 atoms held, in a cell of 1.57 nm² by 25 Å, with a dipole correction. Its k-mesh is 2×2 shifted for structures and 3×3 for energies, which are extrapolated from a Gaussian smearing of 0.2 eV. Each energy had a search for lower electronic states. rev-vdW-DF2's also tested for a magnet, and the other methods have spin only where it found one. In a bond or a structure the slab's atoms are marked (s) and the layer's (l), and z is from the slab's highest atom under the layer alone. Atoms count as bonded within 1.22 times the sum of their covalent radii plus 0.1 Å, and hollows of different stacking aren't told apart. Wavenumbers are with the slab held still, so by the reduced mass the stretch of a bond to one of its atoms is too low, by up to about half where that atom is much the lighter. The layer is held still too, so the stretch of a heavy atom's bond to one of its light atoms can be several times too low. The layer's copies are spectators, and whatever the equation names is added to them. Every structure has that same count, which stay whole on the slab but are arranged anew, and its energy is taken against the layer alone, as its own search arranged it, which needn't be the lowest way. What is added can squeeze the spectators into the rest of a small cell, which can cost more than on a wide face at this coverage. Only a metal atom that is added, bare or in a complex, may bond to spectators, and not if one of its ligands is their like. Any other bond to one counts as another species, and so as another step. Whether such a layer would form, or last at a process's temperature, isn't tested here. Each reactant and product is at its lowest found, in a cell of its own with the whole layer. But Rh(CH2CHCHCH2)(Cp)* was sought by landing the free molecule, so a lower form may lie behind a barrier. A path may pass through such a form, and the values still count from the given one.", "the_layer_alone_in_rev-vdW-DF2": {"copies_by_their_bonds": {"H to 3 Rh": 20}}, "search": "The learned potential PET-MAD began 32 scans, tried tops in 64 further arrangements of the spectators, and refined the lowest. DFT tried 3 of its lowest paths, and a lower one may exist. Moves between sites, of the spectators too, are taken to be faster than the step.", "known_errors": ["Against 15 barriers of small molecules on Ru, Rh, Ir and NiAl, derived from measurements (three are those of functionals that match molecular beams, one of them RPBE), the mean absolute error was 0.41 eV (46% of the mean size) in rev-vdW-DF2, 0.50 (55%) in r²SCAN+rVV10, 0.35 (39%) in optB88-vdW and 0.16 (18%) in RPBE. On average rev-vdW-DF2 put the 7 from the gas 0.56 eV (77%) too low, the 5 splittings on the surface 0.29 eV (31%) too low and the 3 recombinations 0.28 eV (22%) too high. In rev-vdW-DF2, 29 differences between them of over 0.2 eV (0.87 on average) were 58% off, and 86% had the right sign. So rev-vdW-DF2 missed our pass mark (0.2 eV and 25%, with differences under 50% off and 85% right in sign). RPBE met it. Trends between faces are barely tested. No measured case had a halogen, a precursor or a large ligand, or was on Mo or a silicide.", "In all 26 whole reactions that were checked against tabulated enthalpies (of metal halides, carbonyls and RuO₄), all four methods put the way from the gaseous precursor to the film too far uphill, by a mean 1.6 to 1.9 eV a molecule (47% to 57% of the mean size). Their spread doesn't show this error, and how it's shared among the steps is unknown.", "That check is of clean faces. Among spectators only two values were checked, water's binding among O on Ru and CO's barrier to burning among O on Rh (with 0.44 of a layer, against the measured 0.5), and the mean absolute error was 0.18 eV (20% of the mean size) in rev-vdW-DF2, 0.33 (37%) in r²SCAN+rVV10, 0.18 (21%) in optB88-vdW and 0.27 (30%) in RPBE. These are too few for a pass.", "A lower arrangement may exist. A fragment that is no step's reactant has seldom had such a start.", "Of 161 random states and tops on covered faces, a search twice as long from another seed found one lower by over 0.1 eV for 29 (18%), by 1.12 eV at most, and only a higher one for 25. It found one for 1 of the 2 that had none.", "In 14 random cases with no spin in the narrower cells, VASP's r²SCAN+rVV10 gave the saddles' heights over their two ends within 0.008 eV of this program's on average (1.0% of their mean size), and 0.04 eV at worst."], "outcome": "The top is a saddle that was converged on DFT's forces, with a negative curvature along its mode. DFT relaxations from its two sides gave the structures before and after it. Those could stop at 0.05 eV/Å, so either may be a shelf and no true minimum.", "top_above_the_reactants_eV": {"covered": {"rev-vdW-DF2": -0.01, "r²SCAN+rVV10": -0.03, "optB88-vdW": 0.01, "RPBE": 0.0, "range": "0.04 eV, of values near zero (0.04 eV without RPBE)"}, "clean": {"rev-vdW-DF2": 0.0, "r²SCAN+rVV10": 0.0, "optB88-vdW": -0.02, "RPBE": -0.03}}, "top_above_the_free_molecule_eV": {"covered": {"rev-vdW-DF2": -1.95, "r²SCAN+rVV10": -2.35, "optB88-vdW": -1.95, "RPBE": 0.44, "range": "2.79 eV, 167% of their mean size (0.40 eV without RPBE)", "signs": "differ, but only by RPBE's"}, "clean": {"rev-vdW-DF2": -2.83, "r²SCAN+rVV10": -3.29, "optB88-vdW": -2.82, "RPBE": -0.6}}, "rise_of_the_top_from_the_clean_face_eV": {"rev-vdW-DF2": 0.88, "r²SCAN+rVV10": 0.94, "optB88-vdW": 0.87, "RPBE": 1.04, "range": "0.17 eV, 18% of their mean size (0.07 eV without RPBE)", "signs": "agree"}, "entrance": "PET-MAD pressed the molecule through the layer onto the slab and lifted it off in several ways, and DFT relaxed only the highest point of the lowest one or two, with the height of its centre held and springs that keep its bonds from stretching far, which can raise it. A point whose layer then moved by over 0.8 Å is passed over, so the easiest way in may be lower. It lay 3.2 Å from the slab, and at -0.41 eV against the free molecule in rev-vdW-DF2. So no clear barrier over the gas was seen, but the potential may hide one further in.", "rates": {"about": "By transition-state theory, at kT/h over the highest in free energy of the top and the two sides, with no tunnelling, diffusion or count of equivalent paths. Where two fragments meet, a constant is per site, and is to be multiplied by both coverages. The adsorbate's atoms vibrate harmonically on a rigid slab, with imaginary modes and those under 50 cm⁻¹ raised to that, which understates the entropy of what is loosely bound. They leave out the layer's own vibrations and the entropy of its arrangements. The products apart have no energy here, so no rise to them is counted.", "°C": [200, 300, 400], "forward": "In every method its free energy only falls, so it's at the theory's ceiling of kT/h, about 1e13 per s.", "from_the_gas": {"about": "Of an ideal gas that is trapped at every collision, and then either leaves or takes this step, on 15 sites a nm². It assumes a free way to where the path begins, which may be a ready hole in the layer, so the real chance may be orders of magnitude lower.", "collisions_per_site_and_s_at_10_Pa": [5400.0, 4900.0, 4500.0], "log10_chance_per_collision_if_the_way_in_is_free": {"rev-vdW-DF2": [0.0, 0.0, 0.0], "r²SCAN+rVV10": [0.0, 0.0, 0.0], "optB88-vdW": [0.0, 0.0, 0.0], "RPBE": [-10.6, -9.6, -8.8], "range": [10.6, 9.6, 8.8], "range_without_RPBE": [0.0, 0.0, 0.0]}}}, "in_rev-vdW-DF2": {"apart": {"Rh(CH2CHCHCH2)(Cp)*": "Rh to 3 Rh; C to 1 Rh (×4)"}, "along_the_path": {"before": {"eV_against_the_top_on_the_structures_mesh": -0.06, "parting_Rh1–C14_Å": 2.22, "bonded": "Rh to 3 Rh; C to 1 Rh (×4)"}, "top": {"eV_against_the_top_on_the_structures_mesh": 0.0, "parting_Rh1–C14_Å": 2.37, "bonded": "Rh to 3 Rh; C to 1 Rh (×4)"}, "after": {"eV_against_the_top_on_the_structures_mesh": -0.34, "parting_Rh1–C14_Å": 2.94, "bonded": "Rh to 3 Rh; C to 1 Rh (×5)"}}, "at_the_top": {"bonds_to_the_slab_Å": {"Rh1–Rh(s)": [2.55, 2.65, 2.73], "C12–Rh(s)": [2.2], "C16–Rh(s)": [2.15], "C18–Rh(s)": [2.14], "C20–Rh(s)": [2.21]}, "own_bonds_Å": {"Rh1–C2": 2.23, "Rh1–C5": 2.14, "C2–C5": 1.41, "Rh1–C7": 2.15, "C5–C7": 1.44, "Rh1–C9": 2.18, "C7–C9": 1.42, "Rh1–C14": 2.37, "C12–C14": 1.47, "C14–C16": 1.47, "C16–C18": 1.48, "C12–C20": 1.43, "C18–C20": 1.47}, "bader_charge_e": 0.17, "bader_charges_e": {"Rh1": 0.35, "C2": -0.1, "C5": -0.06, "C7": -0.06, "C9": -0.09, "C12": -0.07, "C14": -0.12, "C16": -0.08, "C18": -0.07, "C20": -0.09}, "work_function_eV": {"the_layer_alone": 5.44, "with_it": 4.41}, "wavenumbers_cm-1": "223i 52 67 97 103 133 141 156 180 234 269 289 321 342 370 390 435 457 579 605 644 729 747 751 769 801 834 879 881 897 908 919 924 937 940 946 984 1012 1031 1035 1043 1173 1191 1214 1240 1257 1324 1332 1369 1414 1465 1473 2983 3017 3027 3032 3062 3064 3076 3077 3093 3103 3112", "to_the_nearest_spectators_Å": ["H21–H(l) 2.36", "C18–H(l) 2.59", "H17–H(l) 2.77"], "structure_Å": "Rh1 0.00 0.00 2.12; C2 1.25 -0.70 3.82; H3 2.06 -1.40 3.62; H4 0.55 -1.01 4.60; C5 1.46 0.67 3.53; H6 2.43 1.00 3.14; C7 0.37 1.59 3.50; H8 0.54 2.60 3.10; C9 -0.95 1.12 3.73; H10 -1.78 1.78 3.46; H11 -1.16 0.40 4.52; C12 -0.96 -3.23 2.24; H13 0.01 -3.58 2.58; C14 -1.43 -1.86 2.48; H15 -1.16 -1.41 3.45; C16 -2.87 -1.85 2.17; H17 -3.52 -1.11 2.64; C18 -3.33 -3.25 2.06; H19 -4.21 -3.57 2.63; C20 -2.11 -4.08 2.09; H21 -2.12 -5.13 2.37; Rh(s) 0.08 -1.32 -0.06; Rh(s) -1.22 0.99 -0.02; Rh(s) 1.40 0.99 -0.01; Rh(s) -1.23 -3.67 0.10; Rh(s) -2.61 -1.33 0.11; Rh(s) -3.92 -3.61 0.04; H(l) -1.22 -6.77 0.93; H(l) -5.32 -4.46 0.93; H(l) -5.28 0.22 0.96"}}, "notes": ["Where a top lies below the reactants or the products, the barrier is only the rise to the higher of those.", "In RPBE the reactant lies above the free molecule at this structure, so barriers and rates from that state mean little there."], "doubts": ["Some of these results are doubtful; see the notes after them."], "notes_on_the_results": {"doubts": ["Rh(CH2CHCHCH2)(Cp)* has a ring that lies on the surface, and holds its Rh by only one carbon, so it's well on the way to splitting.", "In rev-vdW-DF2 1 of 6 starts of Rh(CH2CHCHCH2)(Cp)* didn't stay as they were. The lowest of those became Rh(CH2CHCHCH2)* + (Cp)*, 0.46 eV above the given state, which may be short-lived.", "Rh(CH2CHCHCH2)(Cp)* on the clean face has a ring that lies on the slab, and holds its Rh by only one carbon, so it's well on the way to splitting.", "In rev-vdW-DF2 2 of 5 starts of Rh(CH2CHCHCH2)(Cp)* on the clean face didn't stay as they were. The lowest of those became Rh(CH2CHCHCH2)* + (Cp)*, 0.44 eV below the given state, which may be short-lived."]}, "run_times": ["a search for a fragment's layers with the learned potential PET-MAD (137 atoms): 1,607 s on 16 vCPUs (AMD EPYC).", "anneals by molecular dynamics, and relaxations with a learned potential, and not DFT (120 atoms): 125 s on one shared H100.", "relaxations with a learned potential, and not DFT (120 atoms): 1 s on one shared H100.", "rev-vdW-DF2 relaxation of a slab in our DFT code, 4 runs (120 atoms): 61 to 103 s each on 16 vCPUs (AMD EPYC).", "rev-vdW-DF2 single point on a slab in our DFT code, with a search for lower electronic states, 4 runs (120 to 141 atoms): 41 to 3,291 s each on 16 vCPUs (AMD EPYC, Intel Xeon).", "a search for a fragment's poses with the learned potential PET-MAD (121 atoms): 1,165 s on 16 vCPUs (AMD EPYC).", "a search for a step's saddles with the learned potential PET-MAD, 2 runs (121 to 141 atoms): 2,222 to 2,377 s each on 16 vCPUs (Intel Xeon).", "a search for a fragment's poses among spectators with the learned potential PET-MAD (141 atoms): 1,636 s on 16 vCPUs (Intel Xeon).", "rev-vdW-DF2 search for a saddle and its ends in our DFT code, with the learned potential PET-MAD choosing the steps (141 atoms): 1,811 s on 16 vCPUs (AMD EPYC).", "r²SCAN+rVV10 single point on a slab in our DFT code, with a search for lower electronic states, 2 runs (120 to 141 atoms): 307 to 769 s each on 16 vCPUs (AMD EPYC, Intel Xeon).", "optB88-vdW single point on a slab in our DFT code, with a search for lower electronic states, 2 runs (120 to 141 atoms): 83 to 328 s each on 16 vCPUs (AMD EPYC, Intel Xeon).", "RPBE single point on a slab in our DFT code, with a search for lower electronic states, 2 runs (120 to 141 atoms): 66 to 84 s each on 16 vCPUs (AMD EPYC).", "rev-vdW-DF2 force constants of an adsorbate by finite differences in our DFT code, 4 runs (141 atoms): 975 to 1,706 s each on 16 vCPUs (AMD EPYC)."]}